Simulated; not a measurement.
{"formula": "Ta2Fe5SiB2", "space_group": "P4/mbm", "property": "optical response and colour of a metal", "method": {"name": "r²SCAN", "program": "dft", "known_error": "In our tests on 21 metals, its reflectance near 633 nm missed the measured one by 4 percentage points in the median, but by 19 to 28 in copper, TiN and AuAl₂, and in an earlier test by 38 in VN."}, "notes": ["The spectrum is that of independent particles, without local fields or spin–orbit coupling. The free electrons' damping isn't calculated, but taken as 0.1 eV. The transitions between bands are smeared by 0.1 eV, and their lifetimes, which would smooth peaks and dips, are left out.", "A reflectance is a flat surface's at normal incidence, and the colour is that of its mirror reflection in daylight. They and ε are means over polarisations. The film is free-standing and has that mean ε, and the sunlight is AM1.5G. The sphere is far smaller than the wavelength, and a value for a range is a mean over photon energy.", "The lowest plasmon is taken as the first energy at which ε₁ rises through zero with an ε₂ under 2, or under 5 if that zero is sharp.", "The remaining notes are on the crystal's structure and ground state.", "r²SCAN puts the magnetic metals Cr, Fe and Co too low in energy beside many of their compounds, so one that has been made can seem unstable, most of all where that element is among its competing phases."], "structure": {"cell": {"a": 8.575, "c": 2.848}, "sites": [["Ta", "4g", 0.1764, 0.6764, 0], ["Fe", "2c", 0, 0.5, 0.5], ["Fe", "8j", 0.0673, 0.2146, 0.5], ["Si", "2a", 0, 0, 0], ["B", "4g", 0.3778, 0.8778, 0]], "relaxed_in": "r²SCAN", "starting_structure": "a calculated one from the Alexandria database"}, "values": {"unscreened_plasma_energy_of_free_electrons_eV": 1.89, "least_unscreened_plasma_energy_over_polarisations_eV": 1.1, "polarisation_of_plasmon_and_onset": "along c", "lowest_plasmon_eV": null, "interband_onset_eV": null, "reflectance_percent": {"450 nm": 53, "550 nm": 53, "633 nm": 52, "650 nm": 52}, "permittivity_at_633_nm": {"ε1": 18, "ε2": 23}, "interband_ε2": {"0.5 eV": 10, "0.75 eV": 14, "1 eV": 21, "1.25 eV": 20, "1.5 eV": 23, "2 eV": 23, "3 eV": 23, "5 eV": 13}, "colour_CIELAB": {"L*": 78, "a*": -1, "b*": -1, "C*": 1}, "sunlight_absorbed_by_an_opaque_piece_percent": 48, "daylight_through_a_10_nm_film_percent": 16, "width_of_hyperbolic_range_eV": 0.0, "absorption_of_a_small_sphere_in_water_um2_per_um3": {"400 to 700 nm": 7.7, "700 to 1350 nm": 2.6}, "mean_interband_ε2_from_800_to_2500_nm": 18}, "ground_state": {"method": "r²SCAN", "program": "dft", "energy_above_hull_meV_per_atom": 96, "magnetic_order": "none"}, "notes_on_the_results": {"notes": ["The free electrons' plasma energy is 1.89 eV (1.1 across c and 2.9 along c). The plasmon is given for light polarised along c, where the crystal conducts best. That polarisation's ε₁ first rises through zero at 0.45 eV, but with an ε₂ of 12 that is too damped to count as a plasmon. That polarisation has no plasmon up to 24 eV.", "Up to 8 eV, the mean ε₂ of the transitions between bands has a local peak of 27 at 2.5 eV. For light polarised along c, the ε₂ of the transitions between bands is already over 1 at 0.3 eV, the lowest energy that is looked at, so no onset is given.", "The absorption of a small sphere of it in water has no strong, clear peak between 0.5 and 5 eV, but rises to 41 μm² per μm³ by 5 eV. The sphere's plasmon needs ε₁ near −3.5 and a small ε₂.", "From 6.14 eV to 6.65 eV, ε₁ is negative for one polarisation and positive for another, and that is the widest of several such stretches. But to count as hyperbolic it has to be larger in size than ε₂ in both, and no such range is 0.05 eV wide. Within that stretch it comes nearest at 6.28 eV, where ε is 0.74 + 9.4i across c and −2.2 + 14i along c."]}, "run_times": {"this_property": ["r²SCAN single point with independent-particle optics (20 atoms, 288 k-points, 144-point k-mesh for the optics, 259 bands, k·p interpolation between the k-points): 4.1 min on 4 vCPUs (AMD EPYC)."]}}